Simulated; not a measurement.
{"formula": "Ga2SiS", "space_group": "I-42d", "property": "phonon spectrum", "method": {"name": "harmonic phonons by finite displacements in r²SCAN", "program": "The DFT code for the forces and phonopy 4.13 for the interpolation, with our own scripts for the force constants and sums", "known_error": "In our tests of r²SCAN on insulators without moments, the highest optical frequency at Γ, without any longitudinal shift, was typically 1.3% from the measured one (91 crystals) and the entropy at 298 K 1.2% (62), with nine in ten within about 6 and 4%, but one soft polar mode was 30% too low."}, "notes": ["The force constants are from frozen waves at 4 distinct wavevectors, on a superlattice that is at least 11 Å across.", "The LO–TO splitting is from Born charges and ε∞ found by perturbation theory with r²SCAN.", "The optical frequencies at Γ are without the shift of the longitudinal modes.", "The sums over the modes are given whether or not the crystal survives to each temperature, and leave out anharmonicity and thermal expansion.", "An instability between the calculated wavevectors could be missed, as could a weak one to a uniform strain.", "The Debye temperature is that of a Debye spectrum with the same mean frequency, and can lie far from the usual one, which rests on the sound waves.", "The dispersion's lines are in the reciprocal axes of the conventional cell, and run from Γ up to the wave that doubles the primitive cell. A point with * is interpolated, which is least sure for the lowest branches, and can make a real mode imaginary. At ζ = 0 the longitudinal modes have their shift for that direction.", "Wavevectors q are in the reciprocal axes of the conventional cell.", "The remaining notes are on the crystal's structure and ground state.", "The gap in r²SCAN is typically 20 to 30% too narrow, by our tests."], "values": {"has_imaginary_modes": false, "highest_frequency_cm-1": 418, "optical_frequencies_at_gamma_cm-1": [85, 85, 111, 111, 127, 127, 186, 197, 238, 245, 254, 257, 257, 271, 271, 361, 361, 385, 407, 407, 412], "highest_longitudinal_frequency_at_gamma_cm-1": 418, "frequencies_at_zone_boundary_cm-1": {"q = (1/2, 1/2, 0)": [68, 68, 73, 73, 86, 86, 114, 114, 170, 170, 216, 216, 242, 242, 267, 267, 274, 274, 376, 376, 383, 383, 411, 411], "q = (0, 0, 1)": [72, 72, 78, 78, 93, 93, 99, 99, 147, 147, 228, 228, 257, 257, 263, 263, 271, 271, 375, 375, 387, 387, 407, 407], "q = (1/2, 0, 1/2)": [75, 84, 93, 96, 98, 103, 122, 126, 145, 157, 177, 209, 240, 253, 261, 266, 273, 301, 368, 372, 393, 395, 403, 409]}, "dispersion_cm-1": {"(ζ, 0, 0)": {"ζ = 0": [0, 0, 0, 85, 85, 111, 111, 127, 127, 186, 197, 238, 245, 254, 257, 261, 271, 299, 361, 368, 385, 407, 410, 412], "ζ = 1/4*": [45, 57, 73, 89, 94, 102, 113, 123, 126, 179, 192, 231, 238, 252, 260, 263, 272, 301, 365, 367, 388, 402, 407, 413], "ζ = 1/2*": [78, 84, 90, 91, 97, 110, 117, 130, 141, 161, 173, 213, 242, 249, 261, 267, 272, 302, 367, 374, 390, 395, 403, 409], "ζ = 3/4*": [76, 88, 90, 91, 93, 96, 100, 112, 148, 150, 204, 220, 251, 251, 259, 268, 271, 290, 372, 381, 384, 390, 405, 406], "ζ = 1": [72, 72, 78, 78, 93, 93, 99, 99, 147, 147, 228, 228, 257, 257, 263, 263, 271, 271, 375, 375, 387, 387, 407, 407]}, "(ζ, ζ, 0)": {"ζ = 0": [0, 0, 0, 85, 85, 111, 111, 127, 127, 186, 197, 238, 245, 254, 257, 261, 271, 299, 361, 368, 385, 407, 410, 412], "ζ = 1/8*": [24, 36, 60, 86, 93, 107, 108, 125, 125, 183, 195, 237, 238, 252, 261, 264, 271, 297, 362, 369, 387, 406, 406, 413], "ζ = 1/4*": [47, 68, 85, 90, 98, 109, 112, 114, 119, 181, 196, 226, 238, 249, 263, 267, 272, 291, 366, 370, 388, 400, 406, 412], "ζ = 3/8*": [66, 75, 79, 85, 87, 94, 104, 118, 147, 181, 206, 222, 239, 246, 265, 267, 270, 284, 372, 373, 384, 392, 409, 411], "ζ = 1/2": [68, 68, 73, 73, 86, 86, 114, 114, 170, 170, 216, 216, 242, 242, 267, 267, 274, 274, 376, 376, 383, 383, 411, 411]}, "(0, 0, ζ)": {"ζ = 0": [0, 0, 0, 85, 85, 111, 111, 127, 128, 186, 197, 245, 254, 257, 257, 271, 271, 275, 361, 361, 385, 407, 407, 418], "ζ = 1/4*": [24, 24, 40, 85, 85, 109, 109, 120, 122, 188, 204, 239, 256, 257, 257, 271, 271, 273, 362, 362, 387, 405, 405, 417], "ζ = 1/2*": [46, 46, 78, 83, 83, 105, 106, 106, 112, 188, 216, 230, 257, 257, 259, 270, 271, 271, 365, 365, 393, 399, 399, 415], "ζ = 3/4*": [64, 64, 80, 80, 95, 100, 102, 102, 114, 174, 225, 228, 257, 257, 261, 266, 271, 271, 371, 371, 392, 392, 400, 412], "ζ = 1": [72, 72, 78, 78, 93, 93, 99, 99, 147, 147, 228, 228, 257, 257, 263, 263, 271, 271, 375, 375, 387, 387, 407, 407]}}, "density_of_states": {"bin_width_cm-1": 25, "percent_of_modes": [0, 1, 5, 17, 11, 2, 4, 5, 5, 6, 15, 4, 0, 0, 7, 9, 9]}, "mean_frequency_cm-1": 224, "mean_frequency_by_element_cm-1": {"Ga": 159, "Si": 334, "S": 245}, "debye_temperature_of_the_mean_frequency_K": 430, "widest_gap_cm-1": 59, "branch_groups": [{"branches": 18, "range_cm-1": [0, 302], "kinetic_energy_percent": {"Ga": 60, "S": 33}}, {"branches": 6, "range_cm-1": [361, 418], "kinetic_energy_percent": {"Si": 79, "Ga": 19}}], "zero_point_energy_meV_per_atom": 41.7, "vibrational_free_energy_meV_per_atom": {"50 K": 41, "100 K": 38, "200 K": 23, "298 K": -2, "600 K": -120, "1000 K": -334}, "vibrational_entropy_J_per_K_mol_atoms": {"50 K": 2.8, "100 K": 9.0, "200 K": 20.2, "298 K": 28.6, "600 K": 45.0, "1000 K": 57.5}, "isochoric_heat_capacity_J_per_K_mol_atoms": {"50 K": 5.7, "100 K": 12.5, "200 K": 19.6, "298 K": 22.2, "600 K": 24.2, "1000 K": 24.7}, "isochoric_specific_heat_at_298_K_J_per_g_K": 0.445, "mean_on_site_force_constant_N_per_m": {"Ga": 141, "Si": 206, "S": 120}, "rms_displacement_along_one_axis_at_298_K_Å": {"Ga": 0.098, "Si": 0.091, "S": 0.088}, "rms_displacement_along_one_axis_at_0_K_Å": {"Ga": 0.045, "Si": 0.05, "S": 0.05}, "rms_displacement_by_axis_at_298_K_Å": {"Ga": {"c": 0.098, "perpendicular to c": 0.098}, "Si": {"c": 0.09, "perpendicular to c": 0.091}, "S": {"c": 0.088, "perpendicular to c": 0.088}}}, "structure": {"cell": {"a": 5.536, "c": 11.236}, "sites": [["Ga", "8d", 0.2392, 0.25, 0.125], ["Si", "4a", 0, 0, 0], ["S", "4b", 0, 0, 0.5]], "relaxed_in": "r²SCAN", "starting_structure": "a calculated one from the Alexandria database"}, "ground_state": {"method": "r²SCAN", "program": "dft", "energy_above_hull_meV_per_atom": 51, "magnetic_order": "none"}, "notes_on_the_results": {"notes": ["The zone's boundary is listed only where a wave doubles the cell. The softest mode there has 77% of its kinetic energy on Ga and 13% on S, and moves the atoms mostly perpendicular to c. Ga moves furthest."]}, "run_times": {"this_property": ["r²SCAN single point, 9 runs (8 atoms, 128 k-points): 11 to 22 s each on 4 vCPUs (AMD EPYC), summing to 2.9 min.", "r²SCAN single point, 22 runs (16 atoms, 64 k-points): 9 to 15 s each on 16 vCPUs, summing to 4.6 min.", "r²SCAN DFPT permittivity and Born charges with their ground state (8 atoms, 5×5×5 k-mesh, 9×9×9 k-mesh for the density and further k-points of its own for the field's response): 36 s on 16 vCPUs (AMD EPYC).", "phonopy, phonon spectrum and thermal properties from given force constants (8 atoms): 2 s on 4 vCPUs (Intel Xeon).", "phonopy, phonon density of states from given force constants (8 atoms): 2 s on 4 vCPUs (AMD EPYC).", "phonopy, phonon dispersion from given force constants (8 atoms): 1 s on 4 vCPUs (Intel Xeon).", "Together these used 94 vCPU-minutes."]}}